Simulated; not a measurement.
{"formula": "Ni2NbSn", "space_group": "Fm-3m", "property": "relaxed structure and ground state", "method": {"name": "PBEsol", "program": "dft", "in_general": "The crystal is relaxed with density functional theory in a plane-wave PAW code, using PBEsol, a GGA functional, with spin. DFT starts from a learned potential's guess (PET-MAD or PET-OMat) where that lies near the starting structure, and from the starting structure too where the guess goes far. A few collinear magnetic orders are tried wherever a moment survives, and the relaxation keeps the starting symmetry unless such an order lowers it. All this is at 0 K, for perfectly ordered crystals, without zero-point energy, spin–orbit coupling, a Hubbard U or long-range dispersion forces."}, "structure": {"cell": {"a": 6.118}, "sites": [["Ni", "8c", 0.25, 0.25, 0.25], ["Nb", "4a", 0, 0, 0], ["Sn", "4b", 0.5, 0.5, 0.5]], "relaxed_in": "PBEsol", "starting_structure": "a measured one from the Crystallography Open Database", "before_relaxation": {"space_group": "Fm-3m", "cell": {"a": 6.179}, "sites": [["Ni", "8c", 0.25, 0.25, 0.25], ["Nb", "4a", 0, 0, 0], ["Sn", "4b", 0.5, 0.5, 0.5]]}}, "values": {"volume_Å3_per_atom": 14.32, "density_g_per_cm3": 9.54, "formation_energy_eV_per_atom": -0.237, "band_gap_eV": 0.0, "magnetic_order": "none"}, "measured": ["Measured at an unlisted temperature: a = 6.179 Å (Wernick et al., Materials Letters 2, 90, 1983; COD 1539316). The relaxed volume is 2.9% smaller."], "notes_on_the_results": {"notes": ["Relaxed Ni₂NbSn: space group Fm-3m, 4 atoms in the primitive cell, 14.32 Å³ per atom, 9.54 g/cm³", "Neighbours: Ni has 4 Nb at 2.65 Å, 4 Sn at 2.65 Å and 6 Ni at 3.06 Å. Nb has 8 Ni at 2.65 Å and 6 Sn at 3.06 Å. Sn has 8 Ni at 2.65 Å and 6 Nb at 3.06 Å.", "Formation energy: −0.237 eV per atom, from ferromagnetic fcc Ni (space group Fm-3m), bcc Nb (space group Im-3m) and white Sn (space group I4_1/amd; PBEsol puts this form 26 meV per atom lower than grey Sn).", "Magnetism: no moments. No lower state came from starting with parallel or opposed spins.", "Band gap (PBEsol): none, so it is a metal. The density of states at the Fermi level, averaged over about 0.1 eV, is 0.59 per eV per atom."]}, "run_times": {"this_calculation": ["PBEsol single point, 7 runs: from 5 s (4 atoms, 8×8×8 k-mesh, spin-polarised, light settings) to 8 s (8 atoms, 256 k-points, spin-polarised, light settings) on 4 vCPUs (Intel Xeon), summing to 46 s.", "PBEsol relaxation, 2 runs (4 atoms): 8 s (9×9×9 k-mesh, 5 steps) and 17 s (15×15×15 k-mesh, 4 steps) on 4 vCPUs (Intel Xeon).", "PBEsol single point with band energies (4 atoms, 9×9×9 k-mesh, bands at 132 k-points): 7 s on 4 vCPUs (Intel Xeon).", "Together these used 5.2 vCPU-minutes."]}}